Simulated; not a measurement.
{"material": "Au(111) on WO₃(001) (monoclinic tungsten trioxide structure)", "family": "metal films on oxides and halides", "design": {"metal": "Au(111)", "substrate": "WO3(001)"}, "interface": "Au(111) on WO₃(001) (monoclinic tungsten trioxide structure)", "metal_structure": "fcc", "model": "A clean film on a clean face, at 0 K. It is strained to a common cell with at least six of its atoms to a layer, and never to a smaller one or a multiple of that, even where the two lattices match, so it usually meets the face at many different sites. The work of adhesion is the work to part them, or twice the metal's surface energy if that is less. The contact angle follows from it by the Young–Dupré equation.", "method": "r²SCAN+rVV10 with PAW at 450 eV, in the DFT code. The learned potential PET-MAD searched for the face's reconstruction and the film's placing, and DFT relaxed the lowest that it found, with the ceramic's lower half held and the film's outer layers rigid. There is no dipole correction. Each material's crystal and surface energy, and an insulator's band edges, were calculated once beforehand, and aren't among this design's timed runs.", "check_against_measurements": {"summary": "The work of adhesion was compared with published wetting, mostly read at second hand (Harding 1970, Ogino 1973, Li 1992, Gladkikh 2015, and others). Nearly all is of liquid drops, whose works were divided by 0.78, the median ratio of the liquids' measured tensions to the calculated surface energies. On 46 pairs, changes were 0.73 J/m² off, against 0.84 for predicting none, but changes of substrate alone were no better than predicting none, and Fe, Co and Ni on silica came out about 1 J/m² too low. So the least change is supported only for a change of metal. A single contact angle, fitted to all pairs, does better, at 0.60. Pairs that reacted in the laboratory were left out, though some are allowed here, such as Ti on MgO. The angle was not scored, and the height and the barrier are unchecked. Three pairs that were found later, on Y₂O₃ and BaTiO₃, were missed by 0.4 to 0.6 J/m², and leave those figures nearly as they are. Only 16 of the listed crystals were compared, so the rest are unchecked, as are films of Sb, Bi and compounds.", "properties": {"work of adhesion": {"bar": "missed, with an error in a change of 0.73 J/m² where at most 0.45 was allowed, and 73% of signs right where 80% were needed", "least_change_taken_as_resolved": "0.8 J/m²"}}, "failed": {"a work of adhesion's change between two substrates": "an error in a change of 0.68 J/m², against a bar of 0.45 and 0.60 for predicting no change"}}, "warnings": ["A barrier below about 1 eV may be no barrier at all, since r²SCAN's Fermi level stops near its own conduction edge, which lies up to 0.8 eV below HSE06's.", "There is no Hubbard U, and no spin unless the metal is a magnet, so electrons that pass to the oxide's cations are poorly described."], "work_of_adhesion_J_per_m2": 0.42, "work_to_part_J_per_m2": 0.42, "work_to_part_before_sides_relax_J_per_m2": 0.47, "work_to_part_by_PET_MAD_J_per_m2": 0.08, "given_back_as_sides_relax_J_per_m2": {"film": 0.01, "ceramic": 0.05}, "contact_angle_degrees": 131, "metal_surface_energy_J_per_m2": 1.22, "ceramic_surface_energy_mean_of_both_faces_J_per_m2": 0.64, "first_layer_above_highest_ceramic_atom_angstrom": 2.21, "first_layer_to_nearest_ceramic_atom": {"Au–O": {"least_angstrom": 2.37, "mean_angstrom": 3.08, "film_atoms": 15, "film_atoms_near_the_least": 4, "near_means_within_angstrom": 0.35}, "Au–W": {"least_angstrom": 3.98, "mean_angstrom": 4.41, "film_atoms": 15, "film_atoms_near_the_least": 7, "near_means_within_angstrom": 0.35}}, "in_the_top_angstrom_of_a_cell_of_the_bare_face": "2 O", "area_angstrom2": 108.2, "film_principal_strains": [0.0039, -0.0133], "angle_as_laid_between_film_shortest_in_plane_bond_and_face_shortest_repeat_degrees": 0.0, "k_mesh": [3, 3, 1], "electron_barrier_with_HSE06_edges_eV": 0.49, "ceramic_HSE06_gap_on_its_mesh_eV": 3.1, "barrier_range_over_the_middle_atoms_eV": 0.36, "barrier_definition": "The bulk's HSE06 conduction edge, lined up on the electrostatic potential at the slab's middle atoms, less the slab's r²SCAN+rVV10 Fermi level. The range is the span of those atoms' line-ups. That span is between single sites of a thin, relaxed slab, and isn't the mean's error. In 173 test designs the innermost atoms alone moved the mean by at most about 0.25 eV.", "bulk_HSE06_and_r2SCAN_edges_seconds_on_16_CPUs": 1172, "crystals": ["WO₃ is indexed in P21/c, with a = 7.277 Å, b = 7.432 Å, c = 10.402 Å, β = 132.9°, as DFT relaxed it. It started from the Crystallography Open Database's entry 2106382, which PET-MAD relaxed first."], "structure_relaxed_by_PET_MAD": {"cell_angstrom": [[7.277, 7.432, 0.0], [-7.277, 7.432, 0.0], [0.0, 0.0, 36.884]], "elements": ["O", "O", "O", "O", "O", "O", "O", "O", "O", "O", "W", "W", "W", "W", "O", "O", "O", "O", "W", "W", "W", "W", "O", "O", "O", "O", "O", "O", "O", "O", "O", "O", "O", "O", "O", "O", "O", "O", "O", "O", "O", "O", "W", "W", "W", "W", "O", "O", "O", "O", "W", "W", "W", "W", "O", "O", "O", "O", "O", "O", "O", "O", "O", "O", "O", "O", "O", "O", "O", "O", "O", "O", "O", "O", "W", "W", "W", "W", "O", "O", "O", "O", "W", "W", "W", "W", "O", "O", "O", "O", "O", "O", "O", "O", "O", "O", "O", "O", "O", "O", "O", "O", "O", "O", "O", "O", "W", "W", "W", "W", "O", "O", "O", "O", "W", "W", "W", "W", "O", "O", "O", "O", "O", "O", "O", "O", "O", "O", "Au", "Au", "Au", "Au", "Au", "Au", "Au", "Au", "Au", "Au", "Au", "Au", "Au", "Au", "Au", "Au", "Au", "Au", "Au", "Au", "Au", "Au", "Au", "Au", "Au", "Au", "Au", "Au", "Au", "Au", "Au", "Au", "Au", "Au", "Au", "Au", "Au", "Au", "Au", "Au", "Au", "Au", "Au", "Au", "Au", "Au", "Au", "Au", "Au", "Au", "Au", "Au", "Au", "Au", "Au", "Au", "Au", "Au", "Au", "Au"], "positions_angstrom": [[2.496, 3.862, 5.516], [2.496, 11.294, 5.516], [-1.732, 7.724, 5.5], [5.544, 7.724, 5.5], [-1.263, 13.036, 7.262], [-1.263, 5.604, 7.262], [-6.833, 7.631, 7.166], [0.443, 7.631, 7.166], [0.349, 3.53, 7.195], [0.349, 10.962, 7.195], [-1.361, 11.325, 7.898], [-1.361, 3.893, 7.898], [2.147, 7.356, 7.901], [-5.13, 7.356, 7.901], [-4.841, 9.203, 7.266], [2.436, 9.203, 7.266], [1.993, 5.554, 7.687], [-5.284, 5.554, 7.687], [2.249, 3.606, 7.164], [2.249, 11.038, 7.164], [-1.467, 7.596, 7.158], [5.81, 7.596, 7.158], [4.001, 7.247, 7.718], [-3.275, 7.247, 7.718], [-3.218, 11.347, 7.767], [-3.218, 3.915, 7.767], [-1.582, 9.389, 7.661], [-1.582, 1.956, 7.661], [-1.061, 11.522, 9.584], [-1.061, 4.09, 9.584], [-5.382, 7.621, 9.588], [1.895, 7.621, 9.588], [6.154, 7.292, 9.467], [-1.122, 7.292, 9.467], [1.942, 3.378, 9.484], [1.942, 10.81, 9.484], [2.492, 5.518, 11.187], [-4.784, 5.518, 11.187], [-3.168, 10.898, 11.165], [-3.168, 3.466, 11.165], [-3.206, 7.716, 11.188], [4.07, 7.716, 11.188], [2.287, 7.246, 11.736], [-4.99, 7.246, 11.736], [-1.389, 11.308, 11.767], [-1.389, 3.876, 11.767], [-1.064, 9.367, 11.24], [-1.064, 1.935, 11.24], [-1.672, 13.096, 11.728], [-1.672, 5.664, 11.728], [-1.348, 7.587, 11.164], [5.929, 7.587, 11.164], [2.243, 3.537, 11.184], [2.243, 10.969, 11.184], [0.48, 4.001, 11.773], [0.48, 11.433, 11.773], [0.415, 7.172, 11.783], [-6.862, 7.172, 11.783], [-5.231, 9.245, 11.741], [2.046, 9.245, 11.741], [2.609, 7.055, 13.41], [-4.668, 7.055, 13.41], [-1.644, 10.941, 13.427], [-1.644, 3.508, 13.427], [2.61, 3.924, 13.506], [2.61, 11.356, 13.506], [-1.642, 7.81, 13.523], [5.634, 7.81, 13.523], [-1.122, 13.036, 15.249], [-1.123, 5.605, 15.247], [-6.716, 7.642, 15.158], [0.561, 7.643, 15.158], [0.47, 3.462, 15.17], [0.47, 10.895, 15.172], [-1.31, 11.311, 15.779], [-1.31, 3.879, 15.776], [2.34, 7.274, 15.792], [-4.937, 7.274, 15.792], [-4.681, 9.201, 15.245], [2.595, 9.2, 15.243], [2.065, 5.494, 15.709], [-5.211, 5.494, 15.708], [2.323, 3.559, 15.157], [2.323, 10.99, 15.157], [-1.296, 7.61, 15.185], [5.981, 7.61, 15.185], [4.181, 7.175, 15.773], [-3.095, 7.175, 15.774], [-3.157, 11.348, 15.798], [-3.158, 3.915, 15.798], [-1.489, 9.326, 15.76], [-1.488, 1.894, 15.759], [-1.0, 11.44, 17.493], [-0.996, 4.01, 17.487], [-5.189, 7.55, 17.499], [2.086, 7.551, 17.498], [6.37, 7.233, 17.381], [-0.905, 7.237, 17.385], [1.987, 3.373, 17.384], [1.984, 10.801, 17.379], [2.475, 5.486, 19.304], [-4.796, 5.486, 19.298], [-3.109, 10.996, 19.189], [-3.106, 3.564, 19.168], [-3.051, 7.562, 19.208], [4.225, 7.562, 19.204], [2.406, 7.289, 19.768], [-4.871, 7.287, 19.765], [-1.291, 11.234, 19.768], [-1.294, 3.8, 19.763], [-1.084, 9.298, 19.298], [-1.082, 1.863, 19.29], [-1.433, 13.077, 19.688], [-1.43, 5.646, 19.688], [-1.199, 7.486, 19.056], [6.077, 7.486, 19.051], [2.31, 3.557, 19.058], [2.313, 10.99, 19.052], [0.602, 3.845, 19.809], [0.604, 11.281, 19.803], [0.51, 7.284, 19.834], [-6.768, 7.276, 19.824], [-5.014, 9.265, 19.687], [2.269, 9.27, 19.689], [2.72, 7.168, 21.444], [-4.57, 7.16, 21.443], [-1.568, 11.0, 21.443], [-1.588, 3.562, 21.431], [1.6, 6.266, 24.103], [0.156, 3.794, 24.101], [5.975, 8.742, 24.121], [4.52, 6.279, 24.118], [0.154, 8.743, 24.118], [-1.303, 6.275, 24.112], [-2.762, 3.794, 24.099], [3.058, 8.762, 24.104], [-1.3, 11.232, 24.083], [-2.76, 8.748, 24.13], [-4.215, 6.266, 24.098], [1.604, 11.226, 24.108], [3.059, 3.797, 24.133], [-5.67, 8.763, 24.104], [0.152, 13.714, 24.108], [3.064, 7.096, 26.573], [1.607, 4.623, 26.583], [0.155, 2.142, 26.579], [5.976, 7.097, 26.59], [1.611, 9.573, 26.582], [0.153, 7.097, 26.583], [-1.302, 4.615, 26.571], [4.518, 9.576, 26.572], [0.149, 12.047, 26.563], [-1.3, 9.578, 26.571], [-2.757, 7.095, 26.577], [3.064, 12.056, 26.568], [-2.752, 12.049, 26.567], [-4.215, 9.571, 26.586], [-5.668, 7.093, 26.572], [4.524, 7.919, 29.017], [3.068, 5.442, 29.017], [1.613, 2.964, 29.017], [0.158, 0.487, 29.017], [3.068, 10.397, 29.017], [1.613, 7.919, 29.017], [0.158, 5.442, 29.017], [-1.298, 2.964, 29.017], [1.613, 12.874, 29.017], [0.158, 10.397, 29.017], [-1.298, 7.919, 29.017], [-2.753, 5.442, 29.017], [-1.298, 12.874, 29.017], [-2.753, 10.397, 29.017], [-4.208, 7.919, 29.017], [1.613, 6.268, 31.384], [0.158, 3.79, 31.384], [5.979, 8.745, 31.384], [4.524, 6.268, 31.384], [0.158, 8.745, 31.384], [-1.298, 6.268, 31.384], [-2.753, 3.79, 31.384], [3.068, 8.745, 31.384], [-1.298, 11.223, 31.384], [-2.753, 8.745, 31.384], [-4.208, 6.268, 31.384], [1.613, 11.223, 31.384], [3.068, 3.79, 31.384], [-5.664, 8.745, 31.384], [0.158, 13.7, 31.384]]}, "structure_relaxed_by_DFT": {"cell_angstrom": [[7.277, 7.432, 0.0], [-7.277, 7.432, 0.0], [0.0, 0.0, 36.884]], "elements": ["O", "O", "O", "O", "O", "O", "O", "O", "O", "O", "W", "W", "W", "W", "O", "O", "O", "O", "W", "W", "W", "W", "O", "O", "O", "O", "O", "O", "O", "O", "O", "O", "O", "O", "O", "O", "O", "O", "O", "O", "O", "O", "W", "W", "W", "W", "O", "O", "O", "O", "W", "W", "W", "W", "O", "O", "O", "O", "O", "O", "O", "O", "O", "O", "O", "O", "O", "O", "O", "O", "O", "O", "O", "O", "W", "W", "W", "W", "O", "O", "O", "O", "W", "W", "W", "W", "O", "O", "O", "O", "O", "O", "O", "O", "O", "O", "O", "O", "O", "O", "O", "O", "O", "O", "O", "O", "W", "W", "W", "W", "O", "O", "O", "O", "W", "W", "W", "W", "O", "O", "O", "O", "O", "O", "O", "O", "O", "O", "Au", "Au", "Au", "Au", "Au", "Au", "Au", "Au", "Au", "Au", "Au", "Au", "Au", "Au", "Au", "Au", "Au", "Au", "Au", "Au", "Au", "Au", "Au", "Au", "Au", "Au", "Au", "Au", "Au", "Au", "Au", "Au", "Au", "Au", "Au", "Au", "Au", "Au", "Au", "Au", "Au", "Au", "Au", "Au", "Au", "Au", "Au", "Au", "Au", "Au", "Au", "Au", "Au", "Au", "Au", "Au", "Au", "Au", "Au", "Au"], "positions_angstrom": [[2.496, 3.862, 5.516], [2.496, 11.294, 5.516], [-1.732, 7.724, 5.5], [5.544, 7.724, 5.5], [-1.263, 13.036, 7.262], [-1.263, 5.604, 7.262], [-6.833, 7.631, 7.166], [0.443, 7.631, 7.166], [0.349, 3.53, 7.195], [0.349, 10.962, 7.195], [-1.361, 11.325, 7.898], [-1.361, 3.893, 7.898], [2.147, 7.356, 7.901], [-5.13, 7.356, 7.901], [-4.841, 9.203, 7.266], [2.436, 9.203, 7.266], [1.993, 5.554, 7.687], [-5.284, 5.554, 7.687], [2.249, 3.606, 7.164], [2.249, 11.038, 7.164], [-1.467, 7.596, 7.158], [5.81, 7.596, 7.158], [4.001, 7.247, 7.718], [-3.275, 7.247, 7.718], [-3.218, 11.347, 7.767], [-3.218, 3.915, 7.767], [-1.582, 9.389, 7.661], [-1.582, 1.956, 7.661], [-1.061, 11.522, 9.584], [-1.061, 4.09, 9.584], [-5.382, 7.621, 9.588], [1.895, 7.621, 9.588], [6.154, 7.292, 9.467], [-1.122, 7.292, 9.467], [1.942, 3.378, 9.484], [1.942, 10.81, 9.484], [2.492, 5.518, 11.187], [-4.784, 5.518, 11.187], [-3.168, 10.898, 11.165], [-3.168, 3.466, 11.165], [-3.206, 7.716, 11.188], [4.07, 7.716, 11.188], [2.287, 7.246, 11.736], [-4.99, 7.246, 11.736], [-1.389, 11.308, 11.767], [-1.389, 3.876, 11.767], [-1.064, 9.367, 11.24], [-1.064, 1.935, 11.24], [-1.672, 13.096, 11.728], [-1.672, 5.664, 11.728], [-1.348, 7.587, 11.164], [5.929, 7.587, 11.164], [2.243, 3.537, 11.184], [2.243, 10.969, 11.184], [0.48, 4.001, 11.773], [0.48, 11.433, 11.773], [0.415, 7.172, 11.783], [-6.862, 7.172, 11.783], [-5.231, 9.245, 11.741], [2.046, 9.245, 11.741], [2.609, 7.055, 13.41], [-4.668, 7.055, 13.41], [-1.644, 10.941, 13.427], [-1.644, 3.508, 13.427], [2.61, 3.924, 13.506], [2.61, 11.356, 13.506], [-1.642, 7.81, 13.523], [5.634, 7.81, 13.523], [-1.094, 13.036, 15.196], [-1.095, 5.603, 15.193], [-6.72, 7.681, 15.133], [0.559, 7.681, 15.131], [0.478, 3.437, 15.14], [0.478, 10.869, 15.137], [-1.288, 11.298, 15.738], [-1.288, 3.867, 15.743], [2.322, 7.289, 15.761], [-4.956, 7.289, 15.76], [-4.649, 9.205, 15.221], [2.63, 9.204, 15.217], [2.04, 5.504, 15.684], [-5.238, 5.504, 15.686], [2.342, 3.569, 15.163], [2.343, 10.999, 15.162], [-1.309, 7.592, 15.188], [5.966, 7.595, 15.188], [4.175, 7.154, 15.758], [-3.103, 7.156, 15.758], [-3.148, 11.383, 15.782], [-3.149, 3.952, 15.783], [-1.514, 9.328, 15.752], [-1.516, 1.898, 15.75], [-0.964, 11.448, 17.449], [-0.966, 4.016, 17.453], [-5.206, 7.581, 17.468], [2.076, 7.578, 17.468], [6.398, 7.21, 17.334], [-0.87, 7.191, 17.323], [1.961, 3.376, 17.34], [1.967, 10.797, 17.331], [2.495, 5.491, 19.24], [-4.78, 5.493, 19.206], [-3.103, 10.972, 19.072], [-3.102, 3.539, 19.083], [-3.038, 7.573, 19.106], [4.238, 7.567, 19.139], [2.419, 7.334, 19.704], [-4.853, 7.33, 19.684], [-1.289, 11.183, 19.665], [-1.294, 3.755, 19.694], [-1.057, 9.279, 19.214], [-1.063, 1.848, 19.249], [-1.438, 13.055, 19.62], [-1.443, 5.628, 19.624], [-1.182, 7.439, 18.997], [6.094, 7.443, 19.012], [2.31, 3.595, 19.011], [2.314, 11.026, 19.002], [0.599, 3.848, 19.784], [0.604, 11.284, 19.769], [0.522, 7.26, 19.79], [-6.75, 7.257, 19.795], [-5.005, 9.275, 19.664], [2.269, 9.276, 19.659], [2.747, 7.174, 21.382], [-4.494, 7.142, 21.354], [-1.619, 10.945, 21.335], [-1.638, 3.538, 21.363], [1.593, 6.286, 23.601], [0.182, 3.835, 23.591], [5.999, 8.762, 23.584], [4.55, 6.316, 23.617], [0.184, 8.775, 23.577], [-1.283, 6.338, 23.574], [-2.756, 3.842, 23.604], [3.083, 8.819, 23.604], [-1.262, 11.279, 23.649], [-2.753, 8.793, 23.623], [-4.199, 6.292, 23.61], [1.618, 11.257, 23.547], [3.067, 3.835, 23.589], [-5.673, 8.823, 23.585], [0.173, 13.758, 23.566], [3.072, 7.114, 25.985], [1.618, 4.642, 26.001], [0.155, 2.161, 25.994], [5.985, 7.11, 26.005], [1.617, 9.59, 25.988], [0.167, 7.115, 25.994], [-1.291, 4.635, 25.98], [4.533, 9.588, 25.984], [0.165, 12.067, 25.978], [-1.287, 9.588, 25.998], [-2.749, 7.106, 25.991], [3.073, 12.073, 25.976], [-2.754, 12.061, 25.988], [-4.206, 9.582, 25.994], [-5.664, 7.115, 25.984], [4.525, 7.912, 28.357], [3.069, 5.434, 28.357], [1.614, 2.957, 28.357], [0.159, 0.479, 28.357], [3.069, 10.389, 28.357], [1.614, 7.912, 28.357], [0.159, 5.434, 28.357], [-1.297, 2.957, 28.357], [1.614, 12.867, 28.357], [0.159, 10.389, 28.357], [-1.297, 7.912, 28.357], [-2.752, 5.434, 28.357], [-1.297, 12.867, 28.357], [-2.752, 10.389, 28.357], [-4.207, 7.912, 28.357], [1.614, 6.26, 30.725], [0.159, 3.783, 30.725], [5.98, 8.738, 30.725], [4.525, 6.26, 30.725], [0.159, 8.738, 30.725], [-1.297, 6.26, 30.725], [-2.752, 3.783, 30.725], [3.069, 8.738, 30.725], [-1.297, 11.215, 30.725], [-2.752, 8.738, 30.725], [-4.207, 6.26, 30.725], [1.614, 11.215, 30.725], [3.069, 3.783, 30.725], [-5.663, 8.738, 30.725], [0.159, 13.692, 30.725]]}, "run_times": ["search of a film's placings with PET-MAD (188 atoms): 201 s on 16 vCPUs (AMD EPYC).", "r²SCAN+rVV10 relaxation of a slab, 5 runs (60 to 188 atoms): 68 to 3,356 s each on 16 vCPUs (AMD EPYC, Intel Xeon).", "r²SCAN+rVV10 levels of a slab (188 atoms): 707 s on 16 vCPUs (Intel Xeon)."]}